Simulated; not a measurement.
{"subject": "Diffusion of Se along the coincidence interface of Cu(111) with N-terminated TiN(111)", "series": ["Solutes and the host's own atoms diffusing along the coincidence interface of Cu(111) with N-terminated TiN(111), in which the moving element changes", "Diffusion of Se along interfaces of Cu (fcc), in which the liner or cap changes"], "method": "Plane-wave PAW r²SCAN, at a cutoff of 510 eV, with no spin–orbit coupling, zero-point energy, tunnelling or entropy. The periodic cell has 147 sites and one defect, 8.8 Å from its images. Its size is fixed, as are the atoms at its second interface, 14.0 Å away through the Cu and 8.9 Å on the other side. The perfect crystal's cell has 108 sites, and meshes that are about as dense. A learned potential proposed the defect's forms and the hops between them, some of several atoms at once, from 4.5 Å into the Cu, where heights are negative, to 1.0 Å beyond the interface. The guest wasn't tried on the sites of the TiN or inside that, where it may lie lower. An optimiser of ours then relaxed on r²SCAN's forces the forms that might be lowest, and the forms and saddles of the lowest routes, aiming at 0.03 eV/Å, on 6 k-points and with a Gaussian smearing of 0.25 eV. Those runs had no spin. It passed by those of the host's hops that the potential, corrected by the case's DFT results, put about 0.3 eV or more under their route's top. Hops in which atoms pass from site to site in a ring round the cell were left out. Each relaxed hop was traced from end to end, in steps that move no atom by more than about 1 Å, so a short one may have no points but its ends and its top. No frequencies were calculated. Each energy is a single point on 36 k-points, with a search for lower electronic states, extrapolated from a smearing of 0.15 eV. There the program solves a few k-points and interpolates to the rest, and the search's trials take a coarser mesh. The other methods are such single points on r²SCAN's deciding structures, on 36 k-points, scaled to their own volume of Cu: PBEsol (480 eV, lengths × 0.9964) and RPBE (480 eV, lengths × 1.0269). Lengths, charges and moments are r²SCAN's. A route is a chain of hops that carries Se on without end, at least partly along the named direction, and its migration barrier is its highest point over that defect's lowest form. A guest and its vacancy or extra atom travel together, within about half the cell's width, so routes on which they part are left out. Each activation energy counts from the lowest state in its own cell, so where the interface binds the mover it can have a higher one than the crystal and still carry more. An activation energy adds the cost of forming that defect from the lowest state of Se in the same cell, with the host's atoms taken from or given to the perfect crystal.", "known_errors": "In random cases without a gap, a second search, twice as hard and on another potential, changed the easiest direction's value by 0.03 eV on average (2% of the mean value), and by over 0.1 eV in 4 of 32, and the other direction's by 0.02 eV on average (1% of the mean value), and by over 0.1 eV in 3 of 32. In tests, mostly of metals' grain boundaries, a new search in a cell of about twice the area changed the easiest direction's value by 0.15 eV on average (8% of the mean value), and by over 0.1 eV in 7 of 12, and the other direction's by 0.13 eV on average (6% of the mean value), and by over 0.1 eV in 3 of 11. One ordered boundary or interface at 0 K isn't a real one, which is more disordered and has many routes.", "lab_check": "This sort missed its lab check, of activation energies along wires' interfaces. Differences between liners or caps were off by 0.39 eV, or 128% of their measured size. Real liners and caps are often amorphous, and ours are crystals.", "clean_interface": {"method": "r²SCAN", "surface_cells_of_wire_and_partner": [4, 3], "angle_between_their_shortest_lattice_vectors_deg": 30.0, "wire_strain_percent": 0, "partner_principal_strains_percent": [-2.4, -2.4], "wire_thickness_A": 14.0, "partner_thickness_A": 8.9, "wire_atoms_in_a_full_layer": 12, "wire_atoms_added_at_the_interface": 0, "wires_outer_layers": [{"atoms": 12, "spacing_from_the_partners_first_layer_A": 1.69}], "pairs_across_the_interface": {"Cu-N": {"shortest_A": 1.9, "within_2.44_A": {"pairs_per_nm2": 31.6, "mean_A": 2.13}}, "Cu-Ti": {"shortest_A": 2.81, "within_3.5_A": {"pairs_per_nm2": 27.1, "mean_A": 3.06}}}, "work_of_separation_J_m2": 2.07, "work_of_parting_one_layer_within_the_wire_J_m2": 3.47, "found_by": "learned potentials' searches over translations and the number of the wire's atoms, with the lowest forms relaxed in r²SCAN. The orientation and termination were chosen, and the interface was kept sharp."}, "doubts": ["Some of these results are doubtful; see the notes after them."], "in_the_perfect_crystal": [{"defect": "Se on a site", "searched": {"PET-MAD": {"starts": 5, "forms": 1}, "r²SCAN": {"forms": 1}}, "forms": [{"form": "A", "Se": {"neighbours_A": {"Cu": [2.59, 2.59, 2.59, 2.59, 2.59, 2.6, 2.6, 2.6, 2.6, 2.6, 2.6, 2.6]}, "next_atom_beyond_those_A": 3.6, "Voronoi_volume_A3": 12.3, "from_the_nearest_Cu_site_A": 0.0, "Bader_charge_e": -0.54}, "over_the_lowest_form_eV": {"r²SCAN": 0.0}}], "lowest_form_over_the_lowest_state_of_Se_here_eV": {"r²SCAN": 0.0, "PBEsol": 0.0, "RPBE": 0.0}}, {"defect": "Se in place of Cu, with one Cu vacancy", "searched": {"PET-MAD": {"starts": 20, "forms": 5, "paths": 9}, "r²SCAN": {"forms": 1, "paths": 2, "further_tops_looked_at": 1}}, "forms": [{"form": "A", "Se": {"neighbours_A": {"Cu": [2.5, 2.5, 2.51, 2.51, 2.58, 2.6, 2.68, 2.68, 2.69, 2.69, 2.73]}, "next_atom_beyond_those_A": 3.45, "Voronoi_volume_A3": 13.5, "from_the_nearest_Cu_site_A": 0.19, "Bader_charge_e": -0.53}, "emptiest_Cu_site_before_it_was_emptied": {"neighbours_A": {"Cu": [2.53, 2.53, 2.53, 2.53, 2.53, 2.53, 2.53, 2.53, 2.53, 2.53, 2.53, 2.53]}, "next_atom_beyond_those_A": 3.58, "Voronoi_volume_A3": 11.4}, "nearest_atom_to_that_site_now_A": 2.33, "Se_to_that_A": 2.33, "over_the_lowest_form_eV": {"r²SCAN": 0.0}}], "lowest_form_over_the_lowest_state_of_Se_here_eV": {"r²SCAN": 0.7, "PBEsol": 0.83, "RPBE": 0.63}, "main_hops": [{"hop": 1, "between_forms": ["A", "A"], "atoms_that_move_A": [["Se", 2.14]], "Se_at_the_top": {"neighbours_A": {"Cu": [2.36, 2.36, 2.36, 2.36, 2.79, 2.79, 2.8, 2.81]}, "next_atom_beyond_those_A": 3.35, "Voronoi_volume_A3": 15.1, "Bader_charge_e": -0.49}, "top_over_its_two_ends_eV": {"r²SCAN": [0.35, 0.35]}, "top_over_the_lowest_form_eV": {"r²SCAN": 0.35}}, {"hop": 2, "between_forms": ["A", "A"], "atoms_that_move_A": [["Cu", 2.59]], "Cu_at_the_top": {"neighbours_A": {"Cu": [2.29, 2.36, 2.37, 2.65, 2.65, 2.87, 2.88], "Se": [2.34]}, "next_atom_beyond_those_A": 3.24, "Voronoi_volume_A3": 14.6, "Bader_charge_e": 0.15}, "top_over_its_two_ends_eV": {"r²SCAN": [0.88, 0.88]}, "top_over_the_lowest_form_eV": {"r²SCAN": 0.88}}], "lowest_route_in_any_direction": {"hops_in_a_repeat": 4, "repeat_A": 2.53, "highest_hop": 2, "migration_barrier_eV": {"r²SCAN": 0.88, "PBEsol": 0.91, "RPBE": 0.76}}}, {"defect": "Se as an interstitial, or on a site beside an interstitial Cu atom", "not_calculated": "The learned potential put this defect's forms, and any routes that it found, over 1 eV above another's."}], "at_the_interface": [{"defect": "Se on a site", "searched": {"PET-MAD": {"starts": 20, "forms": 4}, "r²SCAN": {"forms": 3}}, "forms": [{"form": "A", "Se": {"height_A": -2.9, "neighbours_A": {"Cu": [2.46, 2.56, 2.56, 2.57, 2.57, 2.59, 2.6, 2.6, 2.61, 2.63, 2.65, 2.65]}, "next_atom_beyond_those_A": 3.57, "Voronoi_volume_A3": 12.2, "from_the_nearest_Cu_site_A": 0.02, "Bader_charge_e": -0.53}, "over_the_lowest_form_eV": {"r²SCAN": 0.0}}, {"form": "B", "Se": {"height_A": -1.24, "neighbours_A": {"N": [2.32], "Cu": [2.37, 2.37, 2.37, 2.58, 2.58, 2.58, 2.62, 2.62, 2.62]}, "next_atom_beyond_those_A": 3.38, "Voronoi_volume_A3": 11.7, "from_the_nearest_Cu_site_A": 0.28, "Bader_charge_e": -0.41}, "over_the_lowest_form_eV": {"r²SCAN": 0.03}}, {"form": "C", "Se": {"height_A": -2.83, "neighbours_A": {"Cu": [2.57, 2.57, 2.57, 2.58, 2.58, 2.58, 2.59, 2.59, 2.6, 2.65, 2.65, 2.65]}, "next_atom_beyond_those_A": 3.49, "Voronoi_volume_A3": 12.4, "from_the_nearest_Cu_site_A": 0.03, "Bader_charge_e": -0.51}, "over_the_lowest_form_eV": {"r²SCAN": 0.1}}], "lowest_form_over_the_lowest_state_of_Se_here_eV": {"r²SCAN": 0.29, "PBEsol": 0.04, "RPBE": 0.28}}, {"defect": "Se in place of Cu, with one Cu vacancy", "searched": {"PET-MAD": {"starts": 96, "forms": 61, "paths": 112}, "r²SCAN": {"forms": 8, "paths": 5, "further_tops_looked_at": 2}}, "forms": [{"form": "A", "Se": {"height_A": -2.77, "neighbours_A": {"Cu": [2.41, 2.48, 2.48, 2.56, 2.56, 2.62, 2.64, 2.66, 2.67, 2.69, 2.71]}, "next_atom_beyond_those_A": 3.46, "Voronoi_volume_A3": 13.3, "from_the_nearest_Cu_site_A": 0.17, "Bader_charge_e": -0.53}, "emptiest_Cu_site_before_it_was_emptied": {"height_A": -0.81, "neighbours_A": {"N": [2.17, 2.18]}, "next_atom_beyond_those_A": 2.51, "Voronoi_volume_A3": 10.9}, "nearest_atom_to_that_site_now_A": 2.19, "Se_to_that_A": 2.39, "over_the_lowest_form_eV": {"r²SCAN": 0.0}}, {"form": "B", "Se": {"height_A": -2.78, "neighbours_A": {"Cu": [2.41, 2.5, 2.52, 2.54, 2.56, 2.62, 2.64, 2.66, 2.66, 2.67, 2.7]}, "next_atom_beyond_those_A": 3.45, "Voronoi_volume_A3": 13.2, "from_the_nearest_Cu_site_A": 0.16, "Bader_charge_e": -0.54}, "emptiest_Cu_site_before_it_was_emptied": {"height_A": -0.81, "neighbours_A": {"N": [2.17, 2.18]}, "next_atom_beyond_those_A": 2.51, "Voronoi_volume_A3": 10.9}, "nearest_atom_to_that_site_now_A": 2.19, "Se_to_that_A": 2.39, "over_the_lowest_form_eV": {"r²SCAN": 0.03}}, {"form": "C", "Se": {"height_A": -2.65, "neighbours_A": {"Cu": [2.46, 2.47, 2.52, 2.53, 2.59, 2.6, 2.64, 2.65, 2.77, 2.77, 2.78]}, "next_atom_beyond_those_A": 3.35, "Voronoi_volume_A3": 13.6, "from_the_nearest_Cu_site_A": 0.22, "Bader_charge_e": -0.52}, "emptiest_Cu_site_before_it_was_emptied": {"height_A": -0.81, "neighbours_A": {"N": [2.17, 2.18]}, "next_atom_beyond_those_A": 2.51, "Voronoi_volume_A3": 10.9}, "nearest_atom_to_that_site_now_A": 2.19, "Se_to_that_A": 2.3, "over_the_lowest_form_eV": {"r²SCAN": 0.07}}, {"form": "D", "Se": {"height_A": -1.25, "neighbours_A": {"N": [2.32], "Cu": [2.33, 2.37, 2.39, 2.5, 2.54, 2.64, 2.66, 2.74]}, "next_atom_beyond_those_A": 3.28, "Voronoi_volume_A3": 12.8, "from_the_nearest_Cu_site_A": 0.32, "Bader_charge_e": -0.38}, "emptiest_Cu_site_before_it_was_emptied": {"height_A": -0.81, "neighbours_A": {"N": [2.17, 2.18]}, "next_atom_beyond_those_A": 2.51, "Voronoi_volume_A3": 10.9}, "nearest_atom_to_that_site_now_A": 2.19, "Se_to_that_A": 2.41, "over_the_lowest_form_eV": {"r²SCAN": 0.31}}, {"form": "E", "Se": {"height_A": -1.35, "neighbours_A": {"Cu": [2.3, 2.34, 2.37, 2.46, 2.49, 2.66, 2.72, 2.76], "N": [2.68, 2.78]}, "next_atom_beyond_those_A": 3.16, "Voronoi_volume_A3": 13.0, "from_the_nearest_Cu_site_A": 0.57, "Bader_charge_e": -0.4}, "emptiest_Cu_site_before_it_was_emptied": {"height_A": -0.81, "neighbours_A": {"N": [2.17, 2.18]}, "next_atom_beyond_those_A": 2.51, "Voronoi_volume_A3": 10.9}, "nearest_atom_to_that_site_now_A": 2.21, "Se_to_that_A": 2.43, "over_the_lowest_form_eV": {"r²SCAN": 0.4}}, {"form": "F", "Se": {"height_A": -1.31, "neighbours_A": {"Cu": [2.26, 2.36, 2.47, 2.49, 2.54, 2.65, 2.73], "N": [2.8, 2.83, 2.86]}, "next_atom_beyond_those_A": 2.96, "Voronoi_volume_A3": 13.3, "from_the_nearest_Cu_site_A": 0.95, "Bader_charge_e": -0.4}, "emptiest_Cu_site_before_it_was_emptied": {"height_A": -0.96, "neighbours_A": {"N": [1.9], "Cu": [2.44, 2.44, 2.44, 2.51, 2.51, 2.51, 2.56, 2.56, 2.56]}, "next_atom_beyond_those_A": 3.3, "Voronoi_volume_A3": 10.6}, "nearest_atom_to_that_site_now_A": 1.74, "Se_to_that_A": 1.74, "over_the_lowest_form_eV": {"r²SCAN": 0.75}}], "lowest_form_over_the_lowest_state_of_Se_here_eV": {"r²SCAN": 0.0, "PBEsol": 0.0, "RPBE": 0.0}, "main_hops": [{"hop": 1, "between_forms": ["D", "F"], "atoms_that_move_A": [["Se", 1.57]], "Se_at_the_top": {"height_A": -1.32, "neighbours_A": {"Cu": [2.23, 2.33, 2.43, 2.44, 2.44], "N": [2.56]}, "next_atom_beyond_those_A": 2.97, "Voronoi_volume_A3": 14.0, "Bader_charge_e": -0.39}, "top_over_its_two_ends_eV": {"r²SCAN": [0.49, 0.05]}, "top_over_the_lowest_form_eV": {"r²SCAN": 0.8}}, {"hop": 2, "between_forms": ["D", "one that isn't listed"], "atoms_that_move_A": [["Cu", 2.47]], "Cu_at_the_top": {"height_A": -0.92, "neighbours_A": {"N": [1.89]}, "next_atom_beyond_those_A": 2.32, "Voronoi_volume_A3": 14.1, "Bader_charge_e": 0.43}, "top_over_the_lowest_form_eV": {"r²SCAN": 0.88}}, {"hop": 3, "between_forms": ["E", "one that isn't listed"], "atoms_that_move_A": [["Cu", 2.44]], "Cu_at_the_top": {"height_A": -0.91, "neighbours_A": {"N": [1.91]}, "next_atom_beyond_those_A": 2.32, "Voronoi_volume_A3": 14.1, "Bader_charge_e": 0.42}, "top_over_the_lowest_form_eV": {"r²SCAN": 0.9}}, {"hop": 4, "between_forms": ["E", "F"], "atoms_that_move_A": [["Cu", 2.33]], "Cu_at_the_top": {"height_A": -0.77, "neighbours_A": {"N": [2.07, 2.37], "Cu": [2.34, 2.57, 2.65, 2.67], "Se": [2.4]}, "next_atom_beyond_those_A": 2.83, "Voronoi_volume_A3": 13.2, "Bader_charge_e": 0.46}, "top_over_its_two_ends_eV": {"r²SCAN": [0.59, 0.23]}, "top_over_the_lowest_form_eV": {"r²SCAN": 0.99}}], "lowest_route_along_[-101]": {"hops_in_a_repeat": 8, "repeat_A": {"[-101]": 2.53, "[1-21]": 4.38}, "highest_hop": 4, "migration_barrier_eV": {"r²SCAN": 0.99, "PBEsol": 1.26, "RPBE": 0.48}}, "lowest_route_along_[1-21]": {"hops_in_a_repeat": 8, "repeat_A": {"[-101]": 2.53, "[1-21]": 4.38}, "highest_hop": 4, "migration_barrier_eV": {"r²SCAN": 0.99, "PBEsol": 1.26, "RPBE": 0.48}}}, {"defect": "Se as an interstitial, or on a site beside an interstitial Cu atom", "not_calculated": "The learned potential put this defect's forms, and any routes that it found, over 1 eV above another's."}], "result": {"in the perfect crystal": {"carried_in_r²SCAN_by": "Se in place of Cu, with one Cu vacancy", "activation_energy_eV": {"r²SCAN": 1.58, "PBEsol": 1.74, "RPBE": 1.39}}, "along [-101]": {"carried_in_r²SCAN_by": "Se in place of Cu, with one Cu vacancy", "activation_energy_eV": {"r²SCAN": 0.99, "PBEsol": 1.26, "RPBE": 0.48}}, "along [1-21]": {"carried_in_r²SCAN_by": "Se in place of Cu, with one Cu vacancy", "activation_energy_eV": {"r²SCAN": 0.99, "PBEsol": 1.26, "RPBE": 0.48}}, "segregation_energy_eV_negative_if_bound": {"r²SCAN": -0.1, "PBEsol": 0.06, "RPBE": -0.18}, "easiest_top_over_the_lowest_state_in_the_perfect_crystal_eV": {"r²SCAN": 0.88, "PBEsol": 1.32, "RPBE": 0.3}, "easiest_direction_less_the_perfect_crystal_eV": {"r²SCAN": -0.6, "PBEsol": -0.48, "RPBE": -0.91}, "agreement": "The methods agree on the sign. In r²SCAN, PBEsol and RPBE the activation energy is lower along the interface. They span 0.43 eV, or 47% of the largest.", "with_the_segregation_energy_counted": {"about": "That difference plus the segregation energy is the change in the activation energy of the flux of Se, while it's dilute and in equilibrium with the perfect crystal. A strongly bound one soon fills its sites, and then gains less.", "easiest_direction_less_the_perfect_crystal_eV": {"r²SCAN": -0.7, "PBEsol": -0.42, "RPBE": -1.09}, "agreement": "The methods agree on the sign. In r²SCAN, PBEsol and RPBE that flux has a lower activation energy along the interface. They span 0.67 eV, or 61% of the largest."}, "log10_rates": {"about": "The common logarithm of (kT/h) exp(−E/kT), per second, with that activation energy as E. The prefactor is assumed, and entropies and correlation are left out, so it may be off by a few powers of ten.", "at_100_C": {"easiest direction": {"r²SCAN": -0.5, "PBEsol": -4.1, "RPBE": 6.4, "spread": 10.5}, "perfect crystal": {"r²SCAN": -8.4, "PBEsol": -10.6, "RPBE": -5.9, "spread": 4.7}}, "at_400_C": {"easiest direction": {"r²SCAN": 5.7, "PBEsol": 3.7, "RPBE": 9.6, "spread": 5.9}, "perfect crystal": {"r²SCAN": 1.3, "PBEsol": 0.1, "RPBE": 2.7, "spread": 2.6}}}}, "structures": {"of": "Se in place of Cu, with one Cu vacancy, at the interface, relaxed in r²SCAN", "cell_A": [[7.5849, 4.3791, 0.0], [-7.5849, 4.3791, 0.0], [0.0, 0.0, 22.9093]], "interface_at_z_A": 11.45, "symbols": "Ti Ti Ti N N N Ti Ti Ti N N N Ti Ti Ti N N N Cu Cu Cu Cu Cu Cu Cu Cu Cu Cu Cu Cu N N N Ti Ti Ti N N N Ti Ti Ti N N N N N N Ti Ti Ti N N N Ti Ti Ti N N N N N N Ti Ti Ti N N N Ti Ti Ti N N N Cu Cu Cu Cu Cu Cu Cu Cu Cu Cu Cu Cu Cu Cu Cu Cu Cu Cu Cu Cu Cu Cu Cu Cu Cu Cu Cu Cu Cu Cu Cu Cu Cu Cu Cu Cu Cu Cu Cu Cu Cu Cu Cu Cu Cu Cu Cu Cu Cu Cu Cu Cu Cu Cu Cu Cu Cu Cu Cu Cu Cu Cu Cu Cu Cu Cu Cu Cu Cu Cu Se", "lowest_form_A": [[1.69, 2.92, 18.44], [1.68, 0.01, 18.44], [4.21, 1.46, 18.44], [-0.0, 2.92, 19.38], [5.05, 0.01, 19.52], [2.52, 1.47, 19.52], [-0.84, 7.3, 18.44], [-0.85, 4.39, 18.44], [1.68, 5.84, 18.44], [-2.53, 7.3, 19.38], [2.52, 4.38, 19.52], [-0.0, 5.84, 19.52], [4.22, 7.3, 18.44], [4.21, 4.39, 18.44], [6.73, 5.84, 18.44], [2.52, 7.3, 19.38], [7.58, 4.38, 19.52], [5.05, 5.84, 19.52], [-0.0, 2.92, 21.28], [1.27, 0.71, 21.13], [3.8, 0.76, 21.13], [2.5, 2.93, 21.13], [-2.53, 7.3, 21.28], [-1.26, 5.09, 21.13], [1.27, 5.14, 21.13], [-0.03, 7.31, 21.13], [2.52, 7.3, 21.28], [3.8, 5.09, 21.13], [6.33, 5.14, 21.13], [5.03, 7.31, 21.13], [0.0, 2.93, 12.4], [5.05, 0.01, 12.27], [2.52, 1.44, 12.26], [3.38, 0.01, 13.36], [0.85, 1.46, 13.32], [3.34, 2.93, 13.22], [1.68, 0.01, 14.67], [4.2, 1.47, 14.66], [1.69, 2.93, 14.65], [2.53, 1.47, 15.88], [-0.01, 2.93, 15.89], [5.05, 0.0, 15.9], [0.84, 1.46, 17.11], [3.36, 2.92, 17.12], [3.37, 0.01, 17.12], [-2.53, 7.3, 12.38], [2.52, 4.42, 12.25], [-0.01, 5.85, 12.27], [0.85, 4.39, 13.34], [-1.69, 5.84, 13.36], [0.83, 7.31, 13.34], [-0.84, 4.39, 14.66], [1.68, 5.85, 14.67], [-0.85, 7.31, 14.66], [-0.01, 5.84, 15.89], [-2.54, 7.3, 15.88], [2.53, 4.38, 15.88], [-1.69, 5.85, 17.12], [0.84, 7.31, 17.12], [0.84, 4.39, 17.11], [2.52, 7.31, 12.41], [7.57, 4.38, 12.26], [5.06, 5.85, 12.28], [5.9, 4.4, 13.35], [3.37, 5.85, 13.36], [5.9, 7.31, 13.35], [4.2, 4.38, 14.65], [6.74, 5.84, 14.66], [4.21, 7.31, 14.67], [5.05, 5.85, 15.9], [2.52, 7.3, 15.9], [7.57, 4.38, 15.89], [3.37, 5.84, 17.12], [5.9, 7.3, 17.12], [5.89, 4.39, 17.12], [1.27, 2.18, 0.31], [2.53, 0.01, 0.32], [5.05, 0.0, 0.27], [3.78, 2.19, 0.32], [2.53, 1.46, 2.38], [1.27, 3.65, 2.37], [-1.27, 3.66, 2.37], [0.0, 1.46, 2.36], [1.27, 0.73, 4.43], [0.0, 2.92, 4.43], [2.54, 2.92, 4.43], [3.8, 0.73, 4.43], [2.54, 0.0, 6.49], [1.26, 2.16, 6.47], [3.81, 2.18, 6.48], [5.06, -0.0, 6.48], [2.55, 1.42, 8.6], [-0.05, 1.39, 8.56], [-1.34, 3.65, 8.56], [3.71, 0.79, 10.7], [1.26, 0.76, 10.69], [-0.04, 2.92, 10.52], [-1.26, 6.56, 0.32], [0.0, 4.39, 0.32], [2.52, 4.38, 0.27], [1.25, 6.57, 0.32], [-0.0, 5.84, 2.38], [-1.26, 8.03, 2.36], [-3.8, 8.03, 2.37], [-2.53, 5.84, 2.37], [-1.26, 5.11, 4.44], [-2.52, 7.3, 4.43], [0.0, 7.3, 4.43], [1.26, 5.11, 4.43], [-0.0, 4.38, 6.5], [-1.25, 6.56, 6.5], [1.26, 6.58, 6.5], [2.56, 4.4, 6.44], [-1.27, 8.02, 8.57], [-0.02, 5.87, 8.62], [-2.54, 5.83, 8.56], [-3.75, 8.04, 8.53], [0.0, 7.3, 10.67], [1.24, 5.11, 10.74], [-1.33, 5.15, 10.67], [-2.59, 7.31, 10.5], [3.8, 6.56, 0.31], [5.06, 4.39, 0.31], [7.58, 4.38, 0.27], [6.3, 6.57, 0.32], [5.06, 5.84, 2.38], [3.8, 8.03, 2.36], [1.26, 8.03, 2.37], [2.52, 5.84, 2.37], [3.81, 5.12, 4.42], [2.54, 7.3, 4.43], [5.06, 7.3, 4.43], [6.33, 5.11, 4.42], [5.07, 4.39, 6.49], [3.8, 6.58, 6.51], [6.31, 6.56, 6.5], [7.58, 4.37, 6.48], [3.78, 8.05, 8.58], [5.04, 5.84, 8.64], [2.54, 5.87, 8.57], [1.25, 8.04, 8.57], [5.04, 7.31, 10.68], [6.28, 5.1, 10.67], [3.74, 5.09, 10.7], [2.51, 7.31, 10.52], [1.36, 3.6, 8.68]], "top_of_the_easiest_route_A": [[1.69, 2.92, 18.44], [1.68, 0.01, 18.44], [4.21, 1.46, 18.44], [-0.0, 2.92, 19.38], [5.05, 0.01, 19.52], [2.52, 1.47, 19.52], [-0.84, 7.3, 18.44], [-0.85, 4.39, 18.44], [1.68, 5.84, 18.44], [-2.53, 7.3, 19.38], [2.52, 4.38, 19.52], [-0.0, 5.84, 19.52], [4.22, 7.3, 18.44], [4.21, 4.39, 18.44], [6.73, 5.84, 18.44], [2.52, 7.3, 19.38], [7.58, 4.38, 19.52], [5.05, 5.84, 19.52], [-0.0, 2.92, 21.28], [1.27, 0.71, 21.13], [3.8, 0.76, 21.13], [2.5, 2.93, 21.13], [-2.53, 7.3, 21.28], [-1.26, 5.09, 21.13], [1.27, 5.14, 21.13], [-0.03, 7.31, 21.13], [2.52, 7.3, 21.28], [3.8, 5.09, 21.13], [6.33, 5.14, 21.13], [5.03, 7.31, 21.13], [-0.05, 2.94, 12.36], [5.02, 0.03, 12.32], [2.47, 1.46, 12.42], [3.33, 0.02, 13.33], [0.8, 1.48, 13.33], [3.32, 2.95, 13.35], [1.65, 0.02, 14.69], [4.18, 1.48, 14.67], [1.65, 2.94, 14.69], [2.5, 1.47, 15.91], [-0.03, 2.94, 15.9], [5.03, 0.02, 15.9], [0.82, 1.47, 17.12], [3.35, 2.93, 17.12], [3.35, 0.02, 17.12], [-2.58, 7.36, 12.36], [2.47, 4.42, 12.39], [-0.04, 5.89, 12.3], [0.79, 4.41, 13.32], [-1.75, 5.9, 13.28], [0.8, 7.32, 13.39], [-0.88, 4.41, 14.67], [1.65, 5.86, 14.69], [-0.88, 7.32, 14.68], [-0.03, 5.85, 15.9], [-2.55, 7.32, 15.9], [2.5, 4.4, 15.91], [-1.7, 5.85, 17.12], [0.82, 7.31, 17.12], [0.82, 4.39, 17.12], [2.47, 7.32, 12.38], [7.55, 4.37, 12.35], [5.02, 5.88, 12.31], [5.85, 4.41, 13.32], [3.33, 5.87, 13.33], [5.86, 7.33, 13.36], [4.18, 4.41, 14.68], [6.71, 5.86, 14.68], [4.18, 7.32, 14.68], [5.03, 5.86, 15.91], [2.51, 7.31, 15.91], [7.56, 4.4, 15.91], [3.35, 5.85, 17.13], [5.88, 7.31, 17.12], [5.88, 4.39, 17.12], [1.33, 2.15, 0.29], [2.6, -0.02, 0.3], [5.12, -0.03, 0.26], [3.84, 2.15, 0.3], [2.66, 1.38, 2.34], [1.4, 3.58, 2.33], [-1.14, 3.59, 2.35], [0.14, 1.39, 2.33], [1.47, 0.62, 4.38], [0.2, 2.83, 4.38], [2.73, 2.81, 4.35], [3.99, 0.6, 4.36], [2.78, -0.2, 6.41], [1.53, 2.04, 6.39], [4.07, 2.03, 6.36], [5.29, -0.14, 6.46], [1.53, 3.51, 8.39], [2.91, 1.16, 8.37], [0.36, 1.3, 8.46], [-1.0, 3.49, 8.59], [4.38, 0.32, 10.52], [1.92, 0.6, 10.64], [0.35, 2.78, 10.5], [-1.2, 6.53, 0.29], [0.07, 4.36, 0.31], [2.59, 4.35, 0.25], [1.31, 6.53, 0.31], [0.12, 5.77, 2.36], [-1.12, 7.96, 2.33], [-3.66, 7.96, 2.32], [-2.4, 5.76, 2.33], [-1.08, 5.01, 4.42], [-2.32, 7.2, 4.36], [0.2, 7.19, 4.42], [1.45, 5.0, 4.39], [0.23, 4.25, 6.45], [-1.0, 6.44, 6.49], [1.52, 6.41, 6.48], [2.79, 4.24, 6.38], [-0.92, 7.83, 8.59], [0.34, 5.66, 8.58], [-2.15, 5.66, 8.51], [-3.36, 7.89, 8.28], [0.44, 7.03, 10.65], [1.79, 4.84, 10.57], [-0.82, 4.96, 10.67], [-2.72, 8.55, 10.68], [3.86, 6.52, 0.29], [5.13, 4.36, 0.3], [7.65, 4.34, 0.26], [6.37, 6.54, 0.31], [5.2, 5.77, 2.35], [3.93, 7.95, 2.33], [1.39, 7.95, 2.35], [2.66, 5.76, 2.33], [4.0, 5.0, 4.36], [2.72, 7.16, 4.39], [5.26, 7.19, 4.41], [6.55, 5.02, 4.38], [5.38, 4.26, 6.38], [4.08, 6.39, 6.45], [6.6, 6.46, 6.46], [7.87, 4.23, 6.47], [4.13, 7.77, 8.5], [5.44, 5.6, 8.53], [2.88, 5.66, 8.49], [1.57, 7.85, 8.58], [5.41, 6.79, 10.6], [7.1, 4.87, 10.53], [2.91, 7.05, 10.52], [3.04, 2.74, 10.09]]}, "notes_on_the_results": {"doubts": ["For Se in place of Cu, with one Cu vacancy, at the interface: at its highest point in either direction the two sides have sheared by 0.5 Å, which one defect couldn't do to a wide interface, so that barrier may depend on the cell's width."]}, "run_times": ["search for forms and paths on the learned potential PET-MAD, 11 runs (107 to 147 atoms): 2 to 1,559 s each on 8 vCPUs (AMD EPYC, Intel Xeon).", "search for forms and paths on the learned potential PET-MAD, 2 runs (146 to 148 atoms): 1,215 to 6,263 s each on 16 vCPUs (AMD EPYC).", "force constants on the learned potential PET-MAD, from which DFT's optimiser starts, 7 runs (146 to 147 atoms): 48 to 189 s each on 8 vCPUs (AMD EPYC, Intel Xeon).", "r²SCAN relaxations of forms, paths and saddles in the DFT code, 8 runs (146 to 147 atoms): 17 to 132 s each on one H100.", "r²SCAN single point, with a search for lower electronic states, in the DFT code, 19 runs (107 to 147 atoms): 38 to 79 s each on one H100.", "PBEsol stresses of the perfect crystal, for its lattice, in the DFT code (1 atoms): 4 s on 16 vCPUs (AMD EPYC).", "PBEsol single point, with a search for lower electronic states, in the DFT code, 10 runs (107 to 147 atoms): 24 to 33 s each on one H100.", "RPBE stresses of the perfect crystal, for its lattice, in the DFT code (1 atoms): 5 s on 16 vCPUs (AMD EPYC).", "RPBE single point, with a search for lower electronic states, in the DFT code, 10 runs (107 to 147 atoms): 26 to 58 s each on one H100.", "r²SCAN relaxations of forms, paths and saddles in the DFT code, 4 runs (107 to 108 atoms): 268 to 636 s each on 8 vCPUs (AMD EPYC 9755)."]}